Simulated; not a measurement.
{"property": "XPS core-level shifts at a defect", "host": "rutile GeO₂", "formula": "GeO2", "space_group": "P4_2/mnm", "defect": "As on a site of Ge next to Sb on a site of Ge", "symbol": "As_Ge–Sb_Ge(0)", "charge": 0, "series": ["Core-level shifts of As in rutile GeO₂", "Core-level shifts of Sb in rutile GeO₂", "Core-level shifts of the host's atoms around a guest on a site of Ge next to Sb on a site of Ge in rutile GeO₂"], "method": "Every value is calculated by DFT, and not measured, in the plane-wave PAW program VASP 6.6.1. The cell has 144 sites, on a lattice from r²SCAN in our DFT code, with one mean-value k-point, a cutoff of 410 eV, a finer grid for the density than usual and the PAW files As_GW, Ge_d_GW, O and Sb_d_GW. The start is the lowest state of this charge in an earlier search of many sites, shapes and spins, in r²SCAN and HSE06. Its relaxation is in the meta-GGA r²SCAN, as a closed shell. That state's bonds, charges and core levels are used to choose at most three atoms, within 5.5 Å of the defect. On that structure, r²SCAN, the screened hybrid HSE06 and the GGA PBEsol give each one's binding energy as the difference of two total energies (ΔSCF), without and with a whole core hole. Its electron leaves the cell, the valence electrons relax, and the atoms and the other core electrons are held. The hole has no spin, and there is no spin–orbit coupling. Such an energy holds a constant of the PAW file, so only its shift is given, from a reference in the same supercell. Our own code aligns each cell with the perfect one by its far atoms' core levels, and takes out the potential of a charged defect's images, as Kumagai and Oba's point charges (Phys. Rev. B 89, 195205) in the crystal's calculated static permittivity. Bader charges are from critic2, with the smooth valence density summed in the whole density's basins, so they can differ from all-electron ones. The warm-ups start from neutral atoms' density, which in a charged cell draws a harmless warning from VASP's mixer (BRMIX).", "definitions": "A positive shift is to a higher binding energy. It's that between two peaks of one sample, with one Fermi level, in the limit of few defects. A defect that moves the Fermi level also moves all the peaks together, which isn't counted. A charged defect's own potential is counted, with no screening by free carriers or by a nearby defect of the other sign. The initial-state part is from the Kohn–Sham core level in the ground state, and the screening part is the rest, which is negative where the electrons screen the hole better than at the reference. The final state is the one that an SCF with a closed shell reached, and there are no satellites, widths or intensities. Few atoms lie beside a dilute defect, so a shift doesn't show that its peak could be seen. A small v is a vacancy.", "lab_check": "This method missed its lab check, whose mark was a mean miss of 25%. On 36 shifts of a host's atom with one or two known bonds changed, r²SCAN's mean miss was 0.63 eV, or 56% of the measured shifts' mean size (59% in HSE06 and 52% in PBEsol). Of the 34 that were measured at 0.3 eV or more, it gave 33 the right sign and 1 almost no shift, but it gave the smaller shift of Si–H in silicon the wrong sign. All are lines of O, C, Si, Ge or As, so no metal's line was checked, and none was measured at a lone defect in a bulk crystal. They are of the same bond at a surface, at an interface or in a film, where its strain, screening and charge differ. Our shift was too large in 13 of the 14 where our defect was charged (mostly O–H), and too small in 15 of the 22 where it was neutral. On 6 shifts between two forms of a guest, mostly in heavily doped or implanted samples, r²SCAN's mean miss was 2.55 eV (89%), with every sign right. Most of that miss is from two shifts in SiO₂ between forms of opposite charge, which it made about 2.5 times too large.", "known_error": "In our tests in r²SCAN, a cell about twice as large moved 35 shifts at 16 charged defects by a mean 0.02 eV (1.5% of their mean size) and at most 0.08, and 12 shifts at 6 neutral ones by a mean 0.04 eV (6%) and at most 0.15, at a deep defect in silicon. A cutoff of 600 eV with harder PAW files for the light elements moved 20 shifts by a mean 0.01 eV (0.7%). Like atoms' core levels in the perfect cells differ by up to 0.04 eV, and mostly by under 0.01, so a shift of under 0.1 eV means little. Searching 61 defects again, with three times the random moves, found a lower state at 7 of their 183 stable charges (4%).", "notes": ["This PAW file for As freezes the shallow 3d shell that holds the hole, which can put its shifts off, above all beside O or F. "], "lines": [{"line": "As 3d", "atom": "As1", "which": "the defect's own As", "neighbours_in_r²SCAN": "6 O at 1.91 to 2.14 Å", "Bader_charge_in_r²SCAN_e": 1.94, "against": "the line of As_Ge(+1) in the same crystal", "shift_eV": {"r²SCAN": -2.56, "HSE06": -2.51, "PBEsol": -2.29}, "agreement_between_methods": "The three methods agree on the sign. They span 0.27 eV, or 11% of their mean size.", "parts_in_r²SCAN_eV": {"initial_state": -2.83, "screening": 0.27}, "alignment_and_images_included_in_r²SCAN_eV": -0.16, "reference_sites_in_r²SCAN": [{"neighbours": "6 O at 1.83 to 1.86 Å", "Bader_charge_e": 2.79}], "shift_in_r²SCAN_in_a_cell_of_360_sites_eV": -2.6}, {"line": "Sb 3d", "atom": "Sb2", "which": "the defect's own Sb", "neighbours_in_r²SCAN": "6 O at 1.91 to 1.97 Å", "Bader_charge_in_r²SCAN_e": 3.14, "against": "the line of Sb_Ge(+1) in the same crystal", "shift_eV": {"r²SCAN": -0.74, "HSE06": -0.74, "PBEsol": -0.69}, "agreement_between_methods": "The three methods agree on the sign. They span 0.05 eV, or 7% of their mean size.", "parts_in_r²SCAN_eV": {"initial_state": -0.64, "screening": -0.1}, "alignment_and_images_included_in_r²SCAN_eV": -0.23, "reference_sites_in_r²SCAN": [{"neighbours": "6 O at 1.95 to 1.96 Å", "Bader_charge_e": 3.13}], "shift_in_r²SCAN_in_a_cell_of_360_sites_eV": -0.74}, {"line": "O 1s", "atom": "O3", "which": "the O whose bonds the defect changes most, or one of several such, which is on or near a site of its own, 1.9 Å from the nearest part of the defect", "neighbours_in_r²SCAN": "1 Ge at 1.83 Å, 1 Sb at 1.91 Å and 1 As at 2.14 Å", "Bader_charge_in_r²SCAN_e": -1.26, "against": "the line of O in the perfect crystal", "shift_eV": {"r²SCAN": -0.64, "HSE06": -0.71, "PBEsol": -0.54}, "agreement_between_methods": "The three methods agree on the sign. They span 0.17 eV, or 27% of their mean size.", "parts_in_r²SCAN_eV": {"initial_state": -0.37, "screening": -0.27}, "alignment_and_images_included_in_r²SCAN_eV": 0.15, "reference_sites_in_r²SCAN": [{"neighbours": "3 Ge at 1.88 to 1.91 Å", "Bader_charge_e": -1.29}], "shift_in_r²SCAN_in_a_cell_of_360_sites_eV": -0.67}], "structure_in_r²SCAN": {"shape": "One As lies on a 6-fold site of Ge, with 6 O at 1.91 to 2.14 Å. One Sb lies on a 6-fold site of Ge, with 6 O at 1.91 to 1.97 Å. Those two atoms are 3.02 Å apart.", "largest_force_eV_per_Å": 0.02, "triplet_above_the_closed_shell_at_this_structure_and_k_point_eV": 1.62, "nearest_and_most_shifted_atoms": {"columns": "atom, x, y and z (Å from the defect's middle), Bader charge (e), and initial-state shift (eV; As 3d, Ge 2p, O 1s and Sb 3d) from its own site in the perfect crystal, or for one of the defect's own atoms from its reference", "rows": ["As1 0.000 0.000 -1.510 +1.94 -2.83", "Sb2 0.000 0.000 1.510 +3.14 -0.64", "O3 0.952 -0.952 0.157 -1.26 -0.37", "O4 -0.952 0.952 0.156 -1.26 -0.37", "O5 -0.884 0.883 -2.958 -1.26 -0.07", "O6 0.884 -0.884 -2.958 -1.26 -0.07", "O7 -0.879 0.879 3.030 -1.29 +0.35", "O8 0.879 -0.879 3.030 -1.29 +0.35", "O9 1.395 1.396 1.501 -1.30 +0.33", "O10 -1.396 -1.395 1.501 -1.30 +0.33", "O11 -1.431 -1.431 -1.391 -1.25 -0.28", "O12 1.431 1.432 -1.391 -1.25 -0.28", "Ge13 0.000 0.000 -4.331 +2.59 -0.14", "Ge14 0.000 0.000 4.444 +2.59 +0.14", "O15 3.057 -1.350 -1.378 -1.29 -0.01", "O16 1.350 -3.057 -1.378 -1.29 -0.01"]}, "references": {"As_Ge(+1)": "One As lies on a 6-fold site of Ge, with 6 O at 1.83 to 1.86 Å.", "Sb_Ge(+1)": "One Sb lies on a 6-fold site of Ge, with 6 O at 1.95 to 1.96 Å."}, "primitive_cell_Å": ["0.0000 0.0000 2.8701", "4.4116 0.0000 0.0000", "0.0000 4.4116 0.0000"], "supercell_matrix": [[3, 0, 2], [-3, 2, 0], [-3, 0, 2]], "nearest_image_Å": 12.3}, "run_times": ["r²SCAN relaxation in VASP, with core levels and a triplet's single point, 3 runs (144 atoms): 695 to 1,049 s each on 16 vCPUs (AMD EPYC, Intel Xeon).", "r²SCAN relaxation of the perfect cell in VASP, with core levels (144 atoms): 446 s on 16 vCPUs (AMD EPYC).", "r²SCAN single point in VASP, and its Bader charges in critic2, 4 runs (144 atoms): 398 to 545 s each on 16 vCPUs (AMD EPYC, Intel Xeon).", "r²SCAN single points without a core hole and with each, in VASP, from a semilocal warm-up, 4 runs (144 atoms): 425 to 1,580 s each on 16 vCPUs (AMD EPYC, Intel Xeon).", "HSE06 single point without a core hole, in VASP, from a semilocal warm-up, 4 runs (144 atoms): 1,291 to 2,492 s each on 16 vCPUs (AMD EPYC, Intel Xeon).", "HSE06 single point with a core hole, in VASP, from a semilocal warm-up, 6 runs (144 atoms): 1,041 to 2,408 s each on 16 vCPUs (AMD EPYC, Intel Xeon).", "PBEsol single points without a core hole and with each, in VASP, from a semilocal warm-up, 4 runs (144 atoms): 212 to 760 s each on 16 vCPUs (AMD EPYC, Intel Xeon).", "PBEsol single point without a core hole, in VASP, from a semilocal warm-up (144 atoms): 263 s on 16 vCPUs (AMD EPYC).", "r²SCAN relaxation in VASP, with core levels and a triplet's single point, 3 runs (360 atoms): 3,842 to 10,331 s each on 32 vCPUs (AMD EPYC, Intel Xeon).", "r²SCAN relaxation of the perfect cell in VASP, with core levels (360 atoms): 1,534 s on 32 vCPUs (Intel Xeon).", "r²SCAN single points without a core hole and with each, in VASP, from a semilocal warm-up, 4 runs (360 atoms): 1,877 to 3,571 s each on 32 vCPUs (AMD EPYC, Intel Xeon)."]}